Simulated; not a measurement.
{"formula": "Y3CuGeSe7", "space_group": "P6_3", "property": "electronic permittivity and Born charges", "method": {"name": "HSE06 perturbation theory, with the ions held, on the structure from r²SCAN", "program": "dft", "known_error": "In our tests of HSE06 on 19 crystals without moments, the electronic permittivity was typically 2% from the measured one, and at worst 35% too low."}, "notes": ["The indices and the reflectance, at normal incidence, hold well below the gap and above the vibrations, and the polarisability is by Clausius and Mossotti's relation. A single permittivity is a mean over directions, and the single index and the reflectance follow from the mean electronic permittivity. The principal indices are listed lowest first, and the birefringence is their spread.", "Tensors have x along a and y in the plane of a and b, and a Born tensor is that of the atom at its site's listed position, with a row for each direction of the field. An element's sites are numbered in the structure's order.", "The structure's stability wasn't tested in HSE06.", "The remaining notes are on the crystal's structure and ground state.", "r²SCAN puts Cu's and Ag's filled d levels too high, so such a compound's gap is typically 0.6 to 1.1 eV too narrow, and can close."], "caution": "Some of these results are doubtful; see the notes after them.", "structure": {"cell": {"a": 10.267, "c": 6.18}, "sites": [["Y", "6c", 0.1406, 0.3573, 0], ["Cu", "2a", 0, 0, 0.4282], ["Ge", "2b", "1/3", "2/3", 0.5832], ["Se", "2b", "1/3", "2/3", 0.2038], ["Se", "6c", 0.0938, 0.5724, 0.7456], ["Se", "6c", 0.1064, 0.2615, 0.4491]], "relaxed_in": "r²SCAN", "starting_structure": "a calculated one from the Materials Project"}, "values": {"electronic_permittivity": 7.89, "refractive_index": 2.81, "principal_refractive_indices": [2.8, 2.813, 2.813], "birefringence": 0.013, "reflectance_below_the_gap": 0.226, "electronic_polarisability_Å3_per_formula_unit": 46.9, "electronic_permittivity_tensor": [[7.91, 0, 0], [0, 7.91, 0], [0, 0, 7.84]], "born_charges_e": [{"site": "Y", "mean": 4.04, "tensor": [[3.5, -0.13, -0.32], [0.01, 4.83, -0.46], [-0.19, 0.11, 3.78]]}, {"site": "Cu", "mean": 0.36, "tensor": [[0.42, -0.04, 0], [0.04, 0.42, 0], [0, 0, 0.26]]}, {"site": "Ge", "mean": 2.69, "tensor": [[2.51, 0.17, 0], [-0.17, 2.51, 0], [0, 0, 3.04]]}, {"site": "Se1", "mean": -2.05, "tensor": [[-1.95, -0.07, 0], [0.07, -1.95, 0], [0, 0, -2.25]]}, {"site": "Se2", "mean": -2.03, "tensor": [[-2.3, 0.15, -0.26], [0.21, -2.06, 0.05], [-0.41, 0.03, -1.75]]}, {"site": "Se3", "mean": -2.34, "tensor": [[-2.95, -0.06, -0.11], [-0.21, -1.68, 0.24], [-0.04, 0.21, -2.38]]}]}, "ground_state": {"method": "r²SCAN", "program": "dft", "energy_above_hull_meV_per_atom": 9, "magnetic_order": "none"}, "notes_on_the_results": {"notes": ["Where the gap without exact exchange is narrow or closed, as it is here, HSE06's electronic permittivity can be far off."]}, "run_times": {"this_property": ["HSE06 single point (24 atoms, 36 k-points): 64 s on 16 vCPUs (AMD EPYC).", "HSE06 DFPT permittivity and Born charges with their ground state (24 atoms, 36 k-points, further k-points of its own for the field's response): 4.0 min on 32 vCPUs (AMD EPYC).", "Together these used 2.4 vCPU-hours."]}}